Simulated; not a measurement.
{"formula": "CaMgIn", "space_group": "P-62m", "property": "plasma frequency and Fermi velocity", "method": {"name": "r²SCAN", "program": "The DFT code and BoltzTraP2 26.3.1", "known_error": "In our tests on 28 metals, its plasma frequencies missed the measured ones by 13% in the median and were mostly too high, most of all in the magnets Fe and FeSn, at 1.7 and 2.6 times the measured."}, "notes": ["BoltzTraP2 interpolated the bands from 1248 irreducible k-points. The sums over the Fermi surface are at 300 K, without spin–orbit coupling. The plasma frequency is Drude's, unscreened. All electrons are taken to have one mean free path λ, which isn't calculated. Correlations that make electrons heavier are left out."], "caution": "Some of these results are doubtful; see the notes after them.", "structure": {"cell": {"a": 8.494, "c": 3.874}, "sites": [["Ca", "3f", 0.3909, 0, 0], ["Mg", "3g", 0.727, 0, 0.5], ["In", "1a", 0, 0, 0], ["In", "2d", "1/3", "2/3", 0.5]], "relaxed_in": "r²SCAN", "starting_structure": "a calculated one from the Open Quantum Materials Database"}, "values": {"plasma_frequency_eV": 3.35, "rms_fermi_velocity_1e5_m_per_s": 6.78, "resistivity_times_mean_free_path_1e-16_ohm_m2": 34.0, "lowest_plasma_frequency_eV": 1.15, "highest_plasma_frequency_eV": 5.57, "resistivity_times_mean_free_path_along_best_axis_1e-16_ohm_m2": 13.2, "resistivity_times_mean_free_path_along_worst_axis_1e-16_ohm_m2": 162}, "ground_state": {"method": "r²SCAN", "program": "dft", "energy_above_hull_meV_per_atom": 0, "magnetic_order": "none"}, "notes_on_the_results": {"notes": ["The plasma frequency is 1.15 eV in the ab plane and 5.57 along c, with a root mean square of 3.35. On their own k-mesh, these sums have 0.25 states per eV and atom at the Fermi level.", "The resistivity times λ is 162 × 10⁻¹⁶ Ω m² in the ab plane and 13.2 along c, with a harmonic mean of 34.0.", "Its free electrons move almost only along one direction. Such a metal often opens a gap by a Peierls distortion, which needs a larger cell or less symmetry than the relaxation allows."]}, "run_times": {"this_property": ["r²SCAN single point with band energies (9 atoms, 250 k-points, bands at 49 k-points): 27 s on 4 vCPUs (AMD EPYC).", "r²SCAN single point with band energies, 8 runs (9 atoms, 250 k-points): from 9 s (bands at 208 k-points) to 41 s (bands at 1,248 k-points) on 16 vCPUs (AMD EPYC), summing to 2.8 min.", "BoltzTraP2, band interpolation and Boltzmann transport, 5 runs (9 atoms, 5 bands): from 5 s (90 irreducible k-points) to 19 s (1,248 irreducible k-points) on 4 vCPUs (AMD EPYC), summing to 44 s.", "Together these used 50 vCPU-minutes."]}}